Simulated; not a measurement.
{"formula": "Sr2Mg", "space_group": "I4/mmm", "property": "Bader charges", "method": {"name": "r²SCAN, with Bader's analysis of the density", "program": "our DFT code", "known_error": "In our tests on over 100 crystals, our DFT code's and VASP's mean charges of an element differed by 0.01 e in the median, and by about 0.3 e at most, in perchlorates, where our DFT code's match a calculation with all the electrons."}, "notes": ["A Bader charge is not an oxidation state: in a salt it's usually smaller, and in an alloy it also counts how the atoms share the space.", "Our own script averages the atoms' charges, and gives any maximum of the density on a bond between two like atoms of a non-metal or metalloid to those atoms.", "Electrons between the atoms, as in an electride, count as an atom's unless the density has a maximum there."], "caution": "The crystal's structure or ground state is in some doubt; see the notes after the results.", "values": {"mean_charges_e": {"Sr": 0.89, "Mg": -1.78}, "mean_basin_volumes_Å3": {"Sr": 33.7, "Mg": 63.0}}, "structure": {"cell": {"a": 4.218, "c": 14.657}, "sites": [["Sr", "4e", 0, 0, 0.3586], ["Mg", "2a", 0, 0, 0]], "relaxed_in": "r²SCAN", "starting_structure": "a calculated one from the Materials Project"}, "ground_state": {"method": "r²SCAN", "program": "our DFT code", "energy_above_hull_meV_per_atom": 29, "magnetic_order": "none"}, "notes_on_the_results": {"notes": ["The remaining notes are on the crystal's structure and ground state.", "Learned potentials relaxed some other structures of this formula and put them higher, and DFT didn't calculate them, so one may still be lower."]}, "run_times": {"this_property": ["Our DFT code, r²SCAN single point with Bader charges (3 atoms, 1,728 k-points): 12 s on 4 vCPUs (AMD EPYC)."]}}